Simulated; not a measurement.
{"formula": "CuC3NH4I", "space_group": "P-1", "property": "band gap", "method": {"name": "HSE06, without phonons or spin–orbit coupling, but for the values that name the coupling", "program": "dft", "known_error": "In our tests on 80 compounds of Cu or Ag, HSE06 missed the measured gap by 0.35 eV on average, and was usually too narrow."}, "notes": ["HSE06's band edges were sought on its k-mesh, at points where the ground state's bands lie at or near their edges, and where its own levels pointed to a narrower gap. So a place that symmetry doesn't fix is usually taken from those bands, and is only rough.", "The change that spin–orbit coupling makes to the gap is from HSE06 made self-consistent with it.", "Coordinates of k are in the reciprocal axes of the conventional cell.", "The remaining notes are on the crystal's structure and ground state.", "Another structure of this formula may hold other molecules, as an isomer does, and then isn't a form of the same compound.", "r²SCAN binds monovalent Cu in halides too weakly against divalent Cu and the metal, by 0.3 to 0.5 eV for each Cu atom in our tests against measurement. So it makes the real CuCl, CuBr and CuI unstable, and halides with less Cu too stable."], "caution": "The crystal's structure or ground state is in some doubt; see the notes after the results.", "values": {"band_gap_eV": 2.03, "gap_type": "indirect", "valence_top_at": "zone-boundary point k = (0, 0, 0.5)", "conduction_bottom_at": "zone-boundary point k = (0.5, 0, −0.5)", "least_direct_gap_eV": 2.4, "least_direct_gap_at": "near k = (0.48, 0.25, −0.34)", "band_gap_with_spin_orbit_eV": 1.92, "least_direct_gap_with_spin_orbit_eV": 2.29}, "structure": {"cell": {"a": 4.203, "b": 7.983, "c": 8.173, "alpha": 111.43, "beta": 102.87, "gamma": 93.07}, "sites": [["N", "2i", 0.1155, 0.1502, 0.1651], ["H", "2i", 0.1502, -0.0078, 0.7299], ["H", "2i", 0.2704, 0.4176, 0.032], ["H", "2i", 0.3819, 0.6454, 0.8532], ["H", "2i", 0.5076, 0.2731, 0.9037], ["Cu", "2i", 0.2769, 0.3588, 0.4039], ["C", "2i", 0.0817, 0.9958, 0.8513], ["C", "2i", 0.1998, 0.1461, 0.0137], ["C", "2i", 0.413, 0.3056, 0.0239], ["I", "2i", 0.1717, 0.6833, 0.407]], "relaxed_in": "r²SCAN+rVV10", "starting_structure": "a measured one from the Crystallography Open Database"}, "ground_state": {"method": "r²SCAN+rVV10", "program": "dft", "energy_above_hull_meV_per_atom": 189, "band_gap_eV": 1.12, "band_gap_with_spin_orbit_eV": 1.06, "magnetic_order": "none"}, "notes_on_the_results": {"notes": ["The remaining notes are on the crystal's structure and ground state.", "Its volume ends 6% smaller than in the measured structure from which it began. The calculation leaves out thermal and zero-point expansion.", "Another structure of this formula, a measured one (COD 7217320) in space group Pcca, lies 5 meV per atom below the crystal."]}, "run_times": {"this_property": ["HSE06 single point with band energies, 2 runs (20 atoms): 61 s (16 k-points, bands at 3 k-points) and 2.9 min (72 k-points, bands at 5 k-points) on 16 vCPUs.", "HSE06+SOC single point with band energies (20 atoms, 16 k-points, bands at 3 k-points): 8.8 min on 16 vCPUs (AMD EPYC).", "Together these used 3.4 vCPU-hours."]}}